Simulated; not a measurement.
{"formula": "C13H18N2O", "space_group": "P2_1", "property": "Bader charges", "method": {"name": "r²SCAN+rVV10, with Bader's analysis of the density", "program": "our DFT code", "known_error": "In our tests on over 100 crystals, our DFT code's and VASP's mean charges of an element differed by 0.01 e in the median, and by about 0.3 e at most, in perchlorates, where our DFT code's match a calculation with all the electrons."}, "notes": ["Sites are numbered by element in the order of the structure's list, and are given only where an element's atoms differ by 0.05 e or more.", "A Bader charge is not an oxidation state: in a salt it's usually smaller, and in an alloy it also counts how the atoms share the space.", "Our own script averages the atoms' charges, and gives any maximum of the density on a bond between two like atoms of a non-metal or metalloid to those atoms.", "The remaining notes are on the crystal's structure and ground state.", "In a crystal of molecules, the gap in r²SCAN+rVV10 was typically 35 to 45% narrower than by G₀W₀ in our tests."], "values": {"mean_charges_e": {"C": 0.18, "H": 0.07, "O": -1.26, "N": -1.19}, "charges_of_unlike_sites_e": {"C1": 0.38, "C2": 0.37, "C3": -0.05, "C4": -0.03, "C5": 0.01, "C6": -0.02, "C7": 0.01, "C8": -0.06, "C9": -0.06, "C10": 1.49, "C11": 0.36, "C12": -0.05, "C13": -0.04, "H1": 0.06, "H2": 0.03, "H3": -0.02, "H4": -0.02, "H5": 0.0, "H6": 0.01, "H7": 0.43, "H8": 0.02, "H9": 0.44, "H10": 0.01, "H11": 0.05, "H12": 0.04, "H13": 0.03, "H14": 0.04, "H15": 0.01, "H16": 0.06, "H17": 0.07, "H18": 0.07, "N1": -1.12, "N2": -1.26}, "mean_basin_volumes_Å3": {"C": 9.4, "H": 6.3, "O": 17.2, "N": 12.6}}, "structure": {"cell": {"a": 6.697, "b": 7.849, "c": 11.344, "beta": 103.83}, "sites": [["C", "2a", 0.0223, 0.0052, 0.1944], ["C", "2a", 0.0539, 0.7152, 0.6591], ["C", "2a", 0.1291, 0.5, 0.0313], ["C", "2a", 0.132, 0.4399, 0.916], ["C", "2a", 0.154, 0.2645, 0.4237], ["C", "2a", 0.2006, 0.8729, 0.2288], ["C", "2a", 0.214, 0.1676, 0.5449], ["C", "2a", 0.2672, 0.437, 0.1338], ["C", "2a", 0.2745, 0.314, 0.9056], ["C", "2a", 0.3578, 0.9344, 0.3384], ["C", "2a", 0.3731, 0.0279, 0.5458], ["C", "2a", 0.4089, 0.3122, 0.1226], ["C", "2a", 0.4119, 0.2505, 0.008], ["H", "2a", 0.0183, 0.5972, 0.0402], ["H", "2a", 0.0891, 0.1232, 0.1691], ["H", "2a", 0.0897, 0.8066, 0.7353], ["H", "2a", 0.0762, 0.1106, 0.5651], ["H", "2a", 0.1471, 0.4008, 0.443], ["H", "2a", 0.1337, 0.7518, 0.2478], ["H", "2a", 0.2211, 0.5067, 0.7232], ["H", "2a", 0.1732, 0.7292, 0.6087], ["H", "2a", 0.1448, 0.8905, 0.4276], ["H", "2a", 0.276, 0.2511, 0.375], ["H", "2a", 0.2727, 0.8561, 0.1529], ["H", "2a", 0.2634, 0.4849, 0.2229], ["H", "2a", 0.2764, 0.257, 0.618], ["H", "2a", 0.2783, 0.2641, 0.8169], ["H", "2a", 0.4031, 0.9562, 0.6308], ["H", "2a", 0.5177, 0.0827, 0.5354], ["H", "2a", 0.5126, 0.2592, 0.2024], ["H", "2a", 0.5202, 0.1518, 0.9985], ["O", "2a", 0.4806, 0.5049, 0.6682], ["N", "2a", 0.0701, 0.5392, 0.7031], ["N", "2a", 0.2988, 0.9134, 0.4438]], "relaxed_in": "r²SCAN+rVV10", "starting_structure": "a measured one from the Crystallography Open Database"}, "ground_state": {"method": "r²SCAN+rVV10", "program": "our DFT code", "energy_above_hull_meV_per_atom": 133, "magnetic_order": "none"}, "notes_on_the_results": {"notes": ["The basins leave out 4% of the cell, where the density is under 0.001 electrons per bohr³.", "The remaining notes are on the crystal's structure and ground state.", "Its volume ends 8% smaller than in the measured structure from which it began. The calculation leaves out thermal and zero-point expansion."]}, "run_times": {"this_property": ["Our DFT code, r²SCAN+rVV10 single point with Bader charges (68 atoms, 72 k-points): 36 s on 16 vCPUs (AMD EPYC)."]}}